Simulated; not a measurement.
{"formula": "PrNiSi2", "space_group": "Cmcm", "property": "orbital make-up of the electronic states", "method": {"name": "r²SCAN, with Löwdin's projections of the states", "program": "our DFT code", "known_error": "In our tests on 61 crystals, our DFT code and VASP agreed within 0.05 eV on a centre and 1 point on a share nine times in ten, but another choice of orbitals often changes a share by 10 to 60% of itself, and typically moves a centre by 0.1 eV, or by 0.3 for an early metal's d and 0.7 for a metal's p."}, "notes": ["Our DFT code projects the states on free atoms' orbitals, made orthogonal by Löwdin's method, and our own script averages over energy, so counts and shares are approximate.", "A shell's centre is the mean energy of the middle 80% of its filled states, over all its element's atoms, and its marks are the means around their 10% and 90% points. Its count includes its share of the bonds, so a formally empty shell has one too.", "Energies are from the Fermi level, and states are counted down to −12 eV, or −17 for Pr 5d and Si 3p. A shell may have gaps between its marks, so its centre is a mean and needn't be a level. Weight in a distant band can pull a mark far out, and the centre too.", "Densities of states are of both spins, and are converged to about 5%, except beside narrow peaks and in dips. Those at the Fermi level are averaged over about 0.1 eV, so beside a steep edge they take in its tail.", "The rest of the states lies in shells that aren't named, such as most elements' outer s, or in no orbital, as between the atoms. Most metals' empty p shells aren't projected on, so their neighbours' counts and shares take in part of that weight.", "The d shell of Pr is wide enough to take in part of the neighbours' states, so its weight in the filled states and at the Fermi level can be too high.", "The remaining notes are on the crystal's structure and ground state.", "Pr is calculated as trivalent, with its 4f electrons held in the core, so their moment and levels are left out. Its PAW file is pslibrary's, regenerated with an added f projector that was set by agreement with VASP."], "values": {"filled_shells": {"Pr 5d": {"electrons_per_atom": 2.4, "centre_eV": -2.72, "lower_mark_eV": -7.9, "upper_mark_eV": -0.5}, "Ni 3d": {"electrons_per_atom": 8.9, "centre_eV": -2.43, "lower_mark_eV": -3.9, "upper_mark_eV": -1.2}, "Si 3p": {"electrons_per_atom": 2.8, "centre_eV": -3.33, "lower_mark_eV": -7.0, "upper_mark_eV": -0.9}}, "states_at_the_fermi_level_per_eV_per_atom": 0.41, "mean_states_per_eV_per_atom_in_ranges_from_the_fermi_level": {"−1.5 to 0 eV": 0.58, "−0.3 to 0 eV": 0.41, "0 to 0.3 eV": 0.34, "0 to 1.5 eV": 0.28}, "shares_at_the_fermi_level_percent": {"Pr 5d": 34, "Si 3p": 28, "Ni 3d": 26, "the rest": 12}, "states_at_the_fermi_level_per_eV_per_atom_of_its_element": {"Pr 5d": 0.56, "Ni 3d": 0.43, "Si 3p": 0.23}}, "structure": {"cell": {"a": 4.174, "b": 16.465, "c": 4.065}, "sites": [["Pr", "4c", 0, 0.107, 0.25], ["Ni", "4c", 0, 0.3179, 0.25], ["Si", "4c", 0, 0.4589, 0.25], ["Si", "4c", 0, 0.75, 0.25]], "relaxed_in": "r²SCAN", "starting_structure": "a calculated one from the Materials Project"}, "ground_state": {"method": "r²SCAN", "program": "our DFT code", "energy_above_hull_meV_per_atom": 0, "magnetic_order_without_4f_moments": "none"}, "notes_on_the_results": {"notes": ["Within 1.5 eV of the Fermi level the density of states, per eV and atom and averaged over about 0.1 eV, is highest (0.87) at the lower end of that range. Within 1.5 eV of the Fermi level it is lowest (0.20) at +0.55 eV."]}, "run_times": {"this_property": ["Our DFT code, r²SCAN single point with density of states (8 atoms, 9×9×9 k-mesh, 16×16×16 k-mesh for the density of states): 30 s on 16 vCPUs (AMD EPYC)."]}}